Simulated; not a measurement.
{"reaction": "[TaO(OH)₄(H₂O)]⁻ + HF ⇌ [TaF(OH)₅]⁻ + H₂O", "what": "Exchange of hydroxide, oxide or water for HF, to give Ta(V) with 1 × fluoride, at a net charge of −1", "ligand": {"name": "fluoride", "as_a_neutral_molecule": "HF", "SMILES_without_its_movable_protons,_and_with_its_donors_numbered": "[F-:1]"}, "about": "An equilibrium in water at 25 °C and infinite dilution, of the sort that decides what wet etches, cleans and polishes dissolve and keep in solution. A complex here has one central atom, and is given in its lowest form found, with whatever number of bound waters that has. Ions and ligands are crossed to fill series, so many of these species would really precipitate, polymerise or react further, or form too slowly to be seen, and none of that is considered.", "series": ["Exchange of hydroxide, oxide or water for HF, to give M(V) with 1 × fluoride, at a net charge of −1", "Exchange of hydroxide, oxide or water for L, with a charge of 0, to give Ta(V) with 1 × L, at a net charge of −1", "Exchange of hydroxide, oxide or water for HF, to give Ta(V) with n × fluoride, at a net charge of −1", "Exchange of hydroxide, oxide or water for HF, to give Ta(V) with 1 × fluoride, at a net charge of q"], "method": {"solvent": "There are two models of the water, both inside a continuum. The fuller one gives each solute 12 explicit outer waters, beyond any that are bound to its centre. The other has no outer waters. The continuum has no hydrogen bonds, and hydrates small or highly charged ions too weakly, so without outer waters a reaction that neutralises charge is often too favourable by many powers of ten.", "structures": "The learned potential OrbMol-v2, with a cheap continuum and corrections from DFT, searched the number of bound waters, the donors, the protons' places, the shape and the conformation. The lowest forms were then relaxed in B3LYP-D4 by PySCF, in C-PCM water with SMD's radii, with def2-SVP on H to F, def2-TZVP on heavier atoms (less the main groups' f functions), and diffuse functions on N, chalcogens and halogens. They were ranked by their free energy in ωB97M-V, the main method, less 8 kJ/mol for each bound water, which is our estimate of its gain from outer waters. The lowest was given outer waters, as were any close second and any likely form with one or two more bound waters, which may last only among outer ones. The lowest of those was then taken, by that method and the potential's vibrations, or by DFT's own where those were in doubt. It's used in every method. The model with no outer waters uses the form from which that cluster was begun, which needn't be its own lowest. Except under its clusters, a species is described below as it is with no outer waters.", "outer_waters": "The learned potential searched about 250 arrangements of the outer waters on that form, and B3LYP-D4 relaxed the whole of the likeliest cluster in which the solute keeps its protons and ligands. Its vibrations are from one-sided differences of DFT's forces, less the potential's estimate of their anharmonic error. A solute X has the chemical potential of X(H₂O)₁₂, less that of (H₂O)₁₂ at a twelfth of the liquid's concentration. One minimum so stands for the liquid's many arrangements. Bound waters may come off as it relaxes, which leaves more than 12 outer ones, and those further ones are subtracted at water's own chemical potential. The solute's conformation isn't searched again among the waters, so it may keep an inner hydrogen bond that they would really open. A free ligand, or an ion with only water's ligands, usually has the mean of two or three independent searches. Any CCSD(T) value with outer waters is ωB97M-V's, plus what CCSD(T) changes in the reaction without them, in which each proton is for this counted as H₃O⁺ less H₂O. There is none if a species has another form among the waters.", "free_energies": "All methods share the terms for nuclear motion: a rigid rotor with B3LYP-D4's unscaled harmonic vibrations, from differences of its forces, with Grimme's free-rotor entropy for modes under about 100 cm⁻¹. Small imaginary wavenumbers, which waters' nearly free turns often give, count as real. The terms include the spin's multiplicity and the symmetry number, which for a complex and its clusters is that of its donors on the nearest ideal polyhedron, halved if it's chiral and its ligand isn't. A linear complex has the whole molecule's, if that is larger. Other forms, conformers and orbital degeneracy aren't counted. Solutes are at 1 mol/L, and water is the pure liquid.", "stand_ins": "So it searched again, with a closed-shell element standing in for the centre, for the forms and outer waters of [TaO(OH)₄(H₂O)]⁻, and for the forms and outer waters of [TaF(OH)₅]⁻. DFT relaxed both results with the real element, and the second was taken if it was clearly lower or a new form.", "energies": "Final energies are single points by PySCF, in the def2-TZVPD basis with density fitting, in SMD's continuum of water at 25 °C, with SMD18's radii for Br and I and at least 2 Å for each metal. Elements past Kr have def2's scalar-relativistic core potentials, and there is no other relativity, no spin–orbit coupling and no counterpoise correction. The second continuum is C-PCM, with 1.2 times the van der Waals radii (1.32 Å for H, and at least 2.4 Å for metals) and no surface tensions. The values in a vacuum are on the same structures. There most ions with two or more negative charges don't bind their last electrons, which only the basis holds in. CCSD(T) is a composite estimate of its basis limit in a vacuum, with ωB97M-V's solvation energy added: Hartree–Fock in quadruple zeta, MP2's correlation extrapolated from triple and quadruple zeta (both by PySCF), and Psi4's DLPNO-CCSD(T) less its local MP2 in triple zeta, with its normal cut-offs, but for a tight one on pairs and looser ones on triples. The bases are jun-cc-pV(n+d)Z for H, B to F and Al to Cl, cc-pwCVnZ for the d block, and aug-cc-pwCVnZ less its highest diffuse shell for the heavier p block, with core potentials from Cu on. The d block's outer cores and the heavier p block's d shells are correlated, and other cores are frozen. On 14 small reactions of ours, the local approximation was 0.014 eV (0.6% of their mean size) from canonical CCSD(T) on average, and at most 0.04 eV (3%), and bound every complex a little too weakly. The local approximation can err more for a metal's oxo ions than for other species. On seven such reactions it was within 0.04 eV of canonical CCSD(T) for four, and off by 1.0, 2.2 and 2.3 powers of ten for the rest, the last being for HMnO₄'s pKa with no outer waters, which it puts at −2.0 against the canonical −4.3 (about 50% off).", "water": "With outer waters, a water molecule's chemical potential is the step from (H₂O)₁₂ to (H₂O)₁₃, by the means of about 16 searches of each. Without them, it's that of one molecule in the continuum, at 55.34 mol/L.", "properties": "Charges, spins and Wiberg's bond orders are of ωB97M-V's orbitals in SMD, in intrinsic atomic orbitals that are built on the free atoms' Hartree–Fock orbitals. The frontier levels are that calculation's too, where the lowest empty one is often a diffuse state, and the dipole is about the centre of mass.", "tests": "Of 464 species that were searched again with twice the starts, 13 came out over 14 kJ/mol lower with outer waters, which is 2.5 powers of ten in a constant, and 13 as much higher. The largest fall was 25 kJ/mol. Of 925 searches of outer waters on ions that had several, 1 ended over 25 kJ/mol above their middle one, or the lower of two. Such a stray is left out, but wouldn't be noticed in a complex with a ligand, which nearly always has only one. In 189 reactions with no outer waters, ωB97M-V/def2-QZVPPD was 2.9 kJ/mol from the main method on average (4.2% of their free energies' mean size). In 189 reactions with no outer waters, ωB97M-V by Psi4 was 0.9 kJ/mol from the main method on average (1.3% of their free energies' mean size).", "runs": "The runs below include those on rival forms, whose warnings needn't apply to the forms that are used."}, "results": [{"model": "with 12 outer waters", "equation": "[TaO(OH)₄(H₂O)]⁻ + HF ⇌ [TaF(OH)₅]⁻ + H₂O", "known_error": "We found too few measured constants of this sort to check it. As a rough guide, this is the check of our binding constants. Against 553 binding constants that were measured, or follow from measured constants, ωB97M-V's values with 12 outer waters were 2.5 powers of ten off on average (50% of their mean size), with a mean error of +1.8.", "scatter": "Independent searches of one solute's outer waters scatter by about 6 kJ/mol, which here is a standard deviation of about 1.4 in the value.", "log₁₀ K of exchange": {"ωB97M-V": 7.1, "PBE0-D3(BJ)": 6.2, "r²SCAN-D4": 6.4}}, {"model": "with no outer waters", "equation": "[TaO(OH)₄(H₂O)]⁻ + HF ⇌ [TaF(OH)₅]⁻ + H₂O", "known_error": "We found too few measured constants of this sort to check it. As a rough guide, this is the check of our binding constants. Against 553 binding constants that were measured, or follow from measured constants, ωB97M-V's values with no outer waters were 9.3 powers of ten off on average (185% of their mean size), with a mean error of +9.3.", "log₁₀ K of exchange": {"ωB97M-V": 12.0, "PBE0-D3(BJ)": 11.4, "r²SCAN-D4": 12.4, "LC-ωPBE-D3(BJ)": 12.7}, "in_another_continuum": {"ωB97M-V in C-PCM": 13.6}}], "free_energy's_parts_kJ_per_mol": {"ωB97M-V energy in a vacuum": -136.6, "ωB97M-V SMD solvation": 57.8, "B3LYP-D4 nuclear motion, with spin and symmetry": 10.6, "total with no outer waters": -68.2, "ωB97M-V change to the model with outer waters": 28.0, "total with 12 outer waters": -40.3}, "species": [{"species": "[TaO(OH)₄(H₂O)]⁻", "spin": "singlet", "coordination_number": 6, "shape": "distorted octahedral", "opposite_each_other": ["H₂O and O", "OH and OH", "OH and OH"], "bonds_to_the_centre": [{"donor": "O", "B3LYP-D4_lengths_Å": [1.787], "ωB97M-V_bond_orders": [1.6]}, {"donor": "OH", "B3LYP-D4_lengths_Å": [1.994, 2.007, 2.034, 2.035], "ωB97M-V_bond_orders": [0.76, 0.73, 0.65, 0.65]}, {"donor": "H₂O", "B3LYP-D4_lengths_Å": [2.523], "ωB97M-V_bond_orders": [0.16]}], "ωB97M-V_charges_e": {"Ta": 1.88, "H₂O": 0.1, "OH, on average": -0.53, "O": -0.88}, "most_positive_proton": {"on": "O", "ωB97M-V_charge_e": 0.424, "B3LYP-D4_bond_length_Å": 0.97}, "ωB97M-V_levels_eV": {"highest filled": -10.027, "lowest empty": 0.773}, "ωB97M-V_dipole_D": 13.28, "ωB97M-V_SMD_solvation_energy_kJ_per_mol": -378.6, "CCSD_T1_diagnostic": 0.0188, "B3LYP-D4_zero_point_energy_kJ_per_mol": 201.5, "symmetry_number": 4, "searched": {"relaxations by the learned potential": 528, "constitutions ranked by DFT": 20, "forms that DFT began to relax": 14}, "other_forms": [{"form": "[Ta(OH)₆]⁻", "spin": "singlet", "shape": "octahedral", "donors": {"OH": 6}, "free_energy_above_it_with_no_outer_waters_kJ_per_mol": {"ωB97M-V": -2.2, "PBE0-D3(BJ)": 0.2, "r²SCAN-D4": -2.7, "LC-ωPBE-D3(BJ)": -3.8}}, {"form": "[TaO(OH)₄]⁻", "spin": "singlet", "shape": "trigonal bipyramidal", "donors": {"OH": 4, "O": 1}, "free_energy_above_it_with_no_outer_waters_kJ_per_mol": {"ωB97M-V": -0.4, "PBE0-D3(BJ)": -6.9, "r²SCAN-D4": -1.3, "LC-ωPBE-D3(BJ)": -3.8}}], "forms_compared_with_outer_waters": {"about": "Each is from its own search, and as DFT left it. Their free energies are by ωB97M-V and the learned potential's vibrations, and are unsure by about 10 kJ/mol. ", "forms": [{"form": "[TaO(OH)₄(H₂O)]⁻", "spin": "singlet", "shape": "octahedral", "donors": {"H₂O": 1, "OH": 4, "O": 1}, "free_energy_kJ_per_mol": 0}, {"form": "[Ta(OH)₆]⁻", "spin": "singlet", "shape": "octahedral", "donors": {"OH": 6}, "free_energy_kJ_per_mol": 18}]}, "its_clusters_with_outer_waters": [{"hydrogen_bonds_given_to_the_outer_waters": 6, "hydrogen_bonds_taken_from_them": 7, "ωB97M-V_charge_on_them_e": -0.27, "B3LYP-D4_bonds_to_the_centre_Å": {"O": [1.789], "OH": [1.971, 2.011, 2.039, 2.081], "H₂O": [2.426]}, "ωB97M-V_chemical_potential_less_that_with_no_outer_waters_kJ_per_mol": -10.8}, {"hydrogen_bonds_given_to_the_outer_waters": 4, "hydrogen_bonds_taken_from_them": 7, "ωB97M-V_charge_on_them_e": -0.29, "B3LYP-D4_bonds_to_the_centre_Å": {"O": [1.802], "OH": [1.969, 2.004, 2.025, 2.089], "H₂O": [2.365]}, "ωB97M-V_chemical_potential_less_that_with_no_outer_waters_kJ_per_mol": -11.0}]}, {"species": "HF", "spin": "singlet", "most_positive_proton": {"on": "F", "ωB97M-V_charge_e": 0.511, "B3LYP-D4_bond_length_Å": 0.936}, "ωB97M-V_most_negative_donor's_charge_e": -0.51, "ωB97M-V_levels_eV": {"highest filled": -14.327, "lowest empty": 2.126}, "ωB97M-V_dipole_D": 2.17, "ωB97M-V_SMD_solvation_energy_kJ_per_mol": -17.9, "CCSD_T1_diagnostic": 0.01, "B3LYP-D4_zero_point_energy_kJ_per_mol": 23.4, "symmetry_number": 1, "searched": {"relaxations by the learned potential": 88, "constitutions ranked by DFT": 1, "forms that DFT began to relax": 1}, "its_clusters_with_outer_waters": [{"hydrogen_bonds_given_to_the_outer_waters": 1, "hydrogen_bonds_taken_from_them": 2, "ωB97M-V_charge_on_them_e": 0.17, "ωB97M-V_chemical_potential_less_that_with_no_outer_waters_kJ_per_mol": -12.1}, {"hydrogen_bonds_given_to_the_outer_waters": 1, "hydrogen_bonds_taken_from_them": 1, "ωB97M-V_charge_on_them_e": 0.16, "ωB97M-V_chemical_potential_less_that_with_no_outer_waters_kJ_per_mol": -9.1}, {"hydrogen_bonds_given_to_the_outer_waters": 1, "hydrogen_bonds_taken_from_them": 2, "ωB97M-V_charge_on_them_e": 0.17, "ωB97M-V_chemical_potential_less_that_with_no_outer_waters_kJ_per_mol": -8.6}]}, {"species": "[TaF(OH)₅]⁻", "spin": "singlet", "coordination_number": 6, "shape": "octahedral", "opposite_each_other": ["F and OH", "OH and OH", "OH and OH"], "bonds_to_the_centre": [{"donor": "F", "B3LYP-D4_lengths_Å": [1.981], "ωB97M-V_bond_orders": [0.6]}, {"donor": "OH", "B3LYP-D4_lengths_Å": [1.974, 1.979, 1.989, 2.004, 2.024], "ωB97M-V_bond_orders": [0.8, 0.8, 0.77, 0.74, 0.7]}], "ωB97M-V_charges_e": {"Ta": 2.02, "F": -0.6, "OH, on average": -0.48}, "most_positive_proton": {"on": "O", "ωB97M-V_charge_e": 0.401, "B3LYP-D4_bond_length_Å": 0.968}, "ωB97M-V_levels_eV": {"highest filled": -10.463, "lowest empty": 0.852}, "ωB97M-V_dipole_D": 6.6, "ωB97M-V_SMD_solvation_energy_kJ_per_mol": -308.0, "CCSD_T1_diagnostic": 0.0179, "B3LYP-D4_zero_point_energy_kJ_per_mol": 170.1, "symmetry_number": 4, "searched": {"relaxations by the learned potential": 528, "constitutions ranked by DFT": 23, "forms that DFT began to relax": 14}, "other_forms": [{"form": "[TaOF(OH)₃(H₂O)]⁻", "spin": "singlet", "shape": "octahedral", "donors": {"F": 1, "O": 1, "OH": 3, "H₂O": 1}, "free_energy_above_it_with_no_outer_waters_kJ_per_mol": {"ωB97M-V": 2.7, "PBE0-D3(BJ)": 0.8, "r²SCAN-D4": 3.2, "LC-ωPBE-D3(BJ)": 4.9}}, {"form": "[TaOF(OH)₃]⁻", "spin": "singlet", "shape": "trigonal bipyramidal", "donors": {"F": 1, "OH": 3, "O": 1}, "free_energy_above_it_with_no_outer_waters_kJ_per_mol": {"ωB97M-V": 6.4, "PBE0-D3(BJ)": -1.6, "r²SCAN-D4": 7.0, "LC-ωPBE-D3(BJ)": 4.9}}], "B3LYP-D4_harmonic_wavenumbers_cm⁻¹": "60 101 133 178 186 194 240 259 270 278 294 319 342 357 469 483 486 504 509 554 587 604 615 645 659 3816 3816 3822 3823 3830", "B3LYP-D4_atoms_Å": "Ta 0.000 0.000 0.000; F 1.905 -0.478 0.263; O -0.032 -1.800 -0.881; O 0.347 1.873 0.686; O 0.208 0.900 -1.751; O -0.252 -0.576 1.887; O -1.964 0.139 -0.146; H -0.875 -2.105 -1.247; H 0.373 1.970 1.648; H 0.267 1.862 -1.832; H -0.990 -0.278 2.438; H -2.546 -0.288 0.499", "forms_compared_with_outer_waters": {"about": "Each is from its own search, and as DFT left it. Their free energies are by ωB97M-V and the learned potential's vibrations, and are unsure by about 10 kJ/mol. ", "forms": [{"form": "[TaF(OH)₅]⁻", "spin": "singlet", "shape": "octahedral", "donors": {"F": 1, "OH": 5}, "free_energy_kJ_per_mol": 0}, {"form": "[TaOF(OH)₃(H₂O)]⁻", "spin": "singlet", "shape": "octahedral", "donors": {"F": 1, "O": 1, "OH": 3, "H₂O": 1}, "free_energy_kJ_per_mol": 0}, {"form": "[TaF(OH)₅(H₂O)]⁻", "spin": "singlet", "shape": "pentagonal bipyramidal", "donors": {"F": 1, "OH": 5, "H₂O": 1}, "free_energy_kJ_per_mol": 27}]}, "its_clusters_with_outer_waters": [{"hydrogen_bonds_given_to_the_outer_waters": 5, "hydrogen_bonds_taken_from_them": 7, "ωB97M-V_charge_on_them_e": -0.22, "B3LYP-D4_bonds_to_the_centre_Å": {"F": [1.977], "OH": [1.917, 1.997, 2.007, 2.021, 2.044]}, "ωB97M-V_chemical_potential_less_that_with_no_outer_waters_kJ_per_mol": -1.9}], "the_first_cluster's_B3LYP-D4_atoms_Å": "Ta 0.000 0.000 0.000; F 1.350 1.225 0.764; O 1.206 -1.228 -0.843; O -1.506 1.170 0.736; O 0.018 1.162 -1.637; O 0.119 -1.002 1.723; O -1.560 -1.112 -0.641; H 1.055 -1.828 -1.620; H -2.344 0.715 0.944; H -0.617 1.894 -1.720; H -0.268 -0.735 2.594; H -1.428 -2.057 -0.868; O 1.129 -4.827 2.951; H 0.939 -4.922 3.897; H 0.310 -4.426 2.566; O -3.213 0.071 -2.510; H -3.113 1.012 -2.262; H -2.670 -0.394 -1.830; O -3.020 -2.295 3.166; H -3.381 -1.777 2.402; H -3.788 -2.655 3.632; O -2.474 2.612 -1.371; H -2.826 3.490 -1.163; H -2.197 2.214 -0.507; O -1.094 -0.455 4.111; H -1.347 0.476 3.917; H -1.875 -1.011 3.899; O -0.683 -0.354 -3.850; H -0.308 0.197 -3.120; H -1.642 -0.300 -3.661; O -1.282 -3.899 -0.967; H -2.146 -4.300 -1.146; H -1.197 -3.876 0.020; O -0.936 -3.512 1.721; H -1.745 -3.317 2.243; H -0.502 -2.621 1.659; O -1.356 2.179 3.267; H -1.380 1.906 2.315; H -2.170 2.686 3.405; O -3.622 -0.773 1.015; H -4.467 -0.741 0.543; H -2.938 -1.026 0.336; O 2.461 -2.354 2.427; H 1.669 -1.836 2.156; H 2.095 -3.236 2.649; O 0.425 -2.748 -2.941; H -0.062 -1.977 -3.322; H -0.226 -3.218 -2.381"}], "run_times": ["a search by a learned potential (OrbMol-v2, with a cheap continuum), with single points by B3LYP-D4 in C-PCM water in PySCF, 4 runs (2 to 15 atoms): 18 to 91 s each on 8 vCPUs (AMD EPYC, Intel Xeon).", "relaxation of the likeliest forms by B3LYP-D4 in C-PCM water, in PySCF, 6 runs (12 to 15 atoms): 68 to 264 s each on 8 vCPUs (AMD EPYC, Intel Xeon).", "a search by a learned potential (OrbMol-v2, with a cheap continuum), with single points and forces by B3LYP-D4 in C-PCM water in PySCF, 2 runs (15 to 16 atoms): 150 to 181 s each on 8 vCPUs (AMD EPYC, Intel Xeon).", "a search by a learned potential (OrbMol-v2, with a cheap continuum and a closed-shell stand-in for the centre), with single points by B3LYP-D4 in C-PCM water in PySCF (13 atoms): 87 s on 8 vCPUs (AMD EPYC).", "a search by a learned potential (OrbMol-v2, with a cheap continuum and a closed-shell stand-in for the centre), with single points and forces by B3LYP-D4 in C-PCM water in PySCF, 3 runs (12 to 16 atoms): 80 to 153 s each on 8 vCPUs (AMD EPYC).", "relaxation of the likeliest forms by B3LYP-D4 in C-PCM water, in PySCF, 3 runs (2 to 7 atoms): 16 to 40 s each on 4 vCPUs (AMD EPYC).", "vibrations by B3LYP-D4 in C-PCM water, in PySCF, 6 runs (2 to 12 atoms): 5 to 328 s each on 4 vCPUs (AMD EPYC, Intel Xeon).", "def2-TZVPD single points in PySCF, in four functionals in SMD water, and in ωB97M-V also in C-PCM and a vacuum, 13 runs (2 to 13 atoms): 9 to 250 s each on 4 vCPUs (AMD EPYC, Intel Xeon).", "vibrations by B3LYP-D4 in C-PCM water, in PySCF, 2 runs (13 atoms): 173 to 187 s each on 16 vCPUs (AMD EPYC, Intel Xeon).", "a search for forms with more bound waters by a learned potential (OrbMol-v2, with a cheap continuum), with single points by B3LYP-D4 in C-PCM water in PySCF, 2 runs (15 to 16 atoms): 26 to 44 s each on 8 vCPUs (AMD EPYC, Intel Xeon).", "a search of outer waters by a learned potential (OrbMol-v2, with a cheap continuum), 10 runs (38 to 51 atoms): 374 to 974 s each on 32 vCPUs (AMD EPYC, Intel Xeon).", "relaxation with outer waters by B3LYP-D4 in C-PCM water, in PySCF, 17 runs (38 to 51 atoms): 313 to 1,377 s each on 16 vCPUs (AMD EPYC, Intel Xeon).", "a search of outer waters by a learned potential (OrbMol-v2, with a cheap continuum), with a closed-shell stand-in for the centre, 7 runs (48 to 51 atoms): 1,105 to 1,334 s each on 32 vCPUs (AMD EPYC).", "def2-TZVPD single points in PySCF, in three functionals in SMD water, 7 runs (48 to 51 atoms): 860 to 1,336 s each on 16 vCPUs (AMD EPYC, Intel Xeon).", "vibrations with outer waters by B3LYP-D4 in C-PCM water, in PySCF, 9 runs (38 to 49 atoms): 856 to 2,093 s each on 32 vCPUs (AMD EPYC, Intel Xeon).", "def2-TZVPD single points in PySCF, in three functionals in SMD water, 3 runs (38 atoms): 551 to 857 s each on 8 vCPUs (AMD EPYC, Intel Xeon)."]}